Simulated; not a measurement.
{"formula": "BaCaSiO4", "space_group": "P2_1/m", "property": "spin–orbit splittings at the band edges", "method": {"name": "r²SCAN with spin–orbit coupling", "program": "dft", "known_error": "In our tests on 11 semiconductors with no atom heavier than tellurium, r²SCAN's split-off energies were typically 5% under the measured ones (in Carrier and Wei, arXiv:cond-mat/0403409), while its gaps are usually too narrow, and its spin splittings have had only one test against measurement (Sakano et al., arXiv:1205.3005)."}, "notes": ["The bands, and so the gap, were made self-consistent with spin–orbit coupling, with no atom moved.", "The crystal has an inversion, which with time reversal keeps every level twofold, so no band's spins are split.", "The remaining notes are on the crystal's structure and ground state.", "The gap in r²SCAN is typically 20 to 30% too narrow, by our tests."], "values": {"r²SCAN_gap_without_the_coupling_eV": 5.27, "r²SCAN_gap_with_the_coupling_eV": 5.28, "valence_top_at": "Γ", "conduction_bottom_at": "Γ", "valence_spin_splitting_meV": 0, "valence_spin_splitting_coefficient_α_eV_Å": 0, "conduction_spin_splitting_meV": 0, "conduction_spin_splitting_coefficient_α_eV_Å": 0}, "structure": {"cell": {"a": 5.509, "b": 5.715, "c": 7.1, "beta": 108.7}, "sites": [["Ba", "2e", 0.1985, 0.25, 0.4242], ["Ca", "2e", 0.2996, 0.25, 0.9666], ["Si", "2e", 0.7393, 0.25, 0.8214], ["O", "2e", 0.9181, 0.25, 0.0525], ["O", "2e", 0.9212, 0.25, 0.6783], ["O", "4f", 0.4549, 0.5241, 0.2231]], "relaxed_in": "r²SCAN", "starting_structure": "a calculated one from the Alexandria database"}, "ground_state": {"method": "r²SCAN", "program": "dft", "energy_above_hull_meV_per_atom": 50, "magnetic_order": "none"}, "notes_on_the_results": {"notes": ["Without the coupling, neither edge is a threefold level that lies clear of the other bands, so no split-off energy is given."]}, "run_times": {"this_property": ["r²SCAN+SOC single point with band energies (14 atoms, 48 k-points, with a search for the band edges over many further k-points): 12 s on 16 vCPUs (AMD EPYC)."]}}